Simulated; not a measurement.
{"formula": "SrMgO2", "space_group": "Pnma", "property": "lattice thermal conductivity", "of": {"temperature_K": 600}, "method": {"name": "the phonons' Boltzmann equation with three-phonon, four-phonon and isotope scattering, and wave-like tunnelling between branches, on forces from r²SCAN", "program": "The DFT code, phono3py 4.13 and FourPhonon 1.3, with our own scripts for the force constants", "known_error": "In our test of r²SCAN near 300 K on 7 crystals with such strongly damped phonons, it was typically a factor of 1.4 from the measured value, and mostly too low."}, "notes": ["The crystal is taken as perfectly ordered, and any mixing of its elements on one kind of site, as in a solid solution, would usually lower the conductivity, and greatly if their masses differ widely.", "The conductivity is a mean over directions, for the perfect lattice as it is at 0 K, whether or not that survives to this temperature.", "The force constants were fitted to the forces in 86 randomly displaced supercells, with Born charges found by perturbation theory with r²SCAN.", "The strongest bonds set the cubic forces' share, which says little of a loosely held atom.", "The carriers' medians are weighted by the heat that each mode carries, and that of the free path needn't be the product of the other two. These medians follow whichever modes still carry the heat, so more scattering can raise them.", "Branches are counted from the lowest at each wavevector.", "The phonons' mesh has 455 wavevectors, and a listed mode's share of the heat is that of all its equivalent wavevectors together. The modes nearest Γ also stand for the longer waves that the mesh misses, so their shares, and those of the lowest frequencies, depend on the mesh.", "Tunnelling between branches is in the conductivity, and is left out of the shares of the heat and of the medians.", "The grains' walls are taken to scatter every phonon. The values by axis within one grain have the bulk crystal's tunnelling.", "An element's sites are numbered in the order in which the structure lists them.", "Wavevectors q are in the reciprocal axes of the conventional cell.", "The remaining notes are on the crystal's structure and ground state.", "The gap in r²SCAN is typically 20 to 30% too narrow, by our tests."], "caution": "Some of these results are doubtful; see the notes after them.", "values": {"conductivity_W_per_m_K": 3.6, "conductivity_by_axis_W_per_m_K": {"a": 3.5, "b": 4.8, "c": 2.6}, "isotopically_pure_conductivity_W_per_m_K": 3.6, "conductivity_in_100_nm_grains_W_per_m_K": 3.2, "conductivity_by_axis_within_one_100_nm_grain_W_per_m_K": {"a": 3.0, "b": 4.3, "c": 2.2}, "frequency_below_which_heat_is_carried_in_100_nm_grains_cm-1": {"50%": 102, "90%": 403}, "percent_of_heat_by_the_lowest_three_branches_in_100_nm_grains": 42, "lattice_thermal_diffusivity_mm2_per_s": 1.3, "isochoric_heat_capacity_MJ_per_m3_K": 2.83, "heat_carriers": {"median_free_path_nm": 8.7, "median_speed_km_per_s": 3.3, "median_lifetime_ps": 2.5, "percent_of_heat_capacity_that_carries_half_the_heat": 1.8}, "frequency_below_which_heat_is_carried_cm-1": {"50%": 88, "90%": 375}, "percent_of_heat_by_frequency_cm-1": {"0 to 50": 19, "50 to 100": 37, "100 to 150": 12, "150 to 200": 6, "200 to 250": 4, "250 to 300": 5, "300 to 350": 5, "350 to 400": 3, "400 to 450": 3, "450 to 500": 3, "over 500": 3}, "percent_of_heat_by_branch": {"1": 17, "2": 20, "3": 11, "4": 11, "5": 5, "6": 1, "7 to 48": 36}, "modes_that_carry_the_most_heat": [{"branch": 2, "at": "q = (1/7, 0, 1/5)", "equivalent_wavevectors": 4, "frequency_cm-1": 39, "speed_km_per_s": 4.8, "lifetime_ps": 14, "percent_of_heat": 2.9}, {"branch": 4, "at": "q = (0, 1/13, 0)", "equivalent_wavevectors": 2, "frequency_cm-1": 54, "speed_km_per_s": 6.5, "lifetime_ps": 9.6, "percent_of_heat": 2.2}, {"branch": 2, "at": "q = (1/7, 1/13, 1/5)", "equivalent_wavevectors": 8, "frequency_cm-1": 51, "speed_km_per_s": 3.8, "lifetime_ps": 9.6, "percent_of_heat": 2.1}, {"branch": 2, "at": "q = (1/7, 1/13, 0)", "equivalent_wavevectors": 4, "frequency_cm-1": 44, "speed_km_per_s": 3.7, "lifetime_ps": 17, "percent_of_heat": 2.1}, {"branch": 1, "at": "q = (1/7, 1/13, 1/5)", "equivalent_wavevectors": 8, "frequency_cm-1": 42, "speed_km_per_s": 3.6, "lifetime_ps": 9.2, "percent_of_heat": 1.9}, {"branch": 3, "at": "q = (1/7, 0, 1/5)", "equivalent_wavevectors": 4, "frequency_cm-1": 53, "speed_km_per_s": 5.8, "lifetime_ps": 5.9, "percent_of_heat": 1.8}, {"branch": 3, "at": "q = (1/7, 0, 0)", "equivalent_wavevectors": 2, "frequency_cm-1": 49, "speed_km_per_s": 5.7, "lifetime_ps": 9.0, "percent_of_heat": 1.7}, {"branch": 2, "at": "q = (1/7, 0, 2/5)", "equivalent_wavevectors": 4, "frequency_cm-1": 55, "speed_km_per_s": 4.9, "lifetime_ps": 8.4, "percent_of_heat": 1.4}], "heat_capacity_weighted_anharmonic_linewidth_percent_of_frequency": 4.1, "cubic_forces_at_classical_thermal_displacements_percent_of_harmonic": 23, "four_phonon_percent_of_heat_carrying_phonons_scattering": 10, "tunnelling_percent_of_conductivity": 16}, "structure": {"cell": {"a": 5.828, "b": 3.35, "c": 11.313}, "sites": [["Sr", "4c", 0.1723, 0.25, 0.1309], ["Mg", "4c", 0.3152, 0.25, 0.8685], ["O", "4c", 0.0712, 0.25, 0.7435], ["O", "4c", 0.25, 0.25, 0.4585]], "relaxed_in": "r²SCAN", "starting_structure": "a calculated one from the Open Quantum Materials Database"}, "ground_state": {"method": "r²SCAN", "program": "dft", "energy_above_hull_meV_per_atom": 104, "magnetic_order": "none"}, "notes_on_the_results": {"notes": ["The conductivity would be 10% higher without four-phonon scattering, and 1% lower in the relaxation-time approximation.", "Our own correction for the longest sound waves, which phono3py's mesh samples poorly, gives 9% of the conductivity.", "Tunnelling isn't calculated again for the mean values without four-phonon scattering, with one isotope of each element and in grains, but is held at 0.58 W/(m K).", "By the fitted force constants, the lowest optical mode at Γ is 41 cm⁻¹, moving the atoms mostly along a, with 65% of its kinetic energy on Sr, 22% on Mg and 13% on O (11% on O1); and the lowest mode of the waves that double the cell, at q = (0, 0, 1/2), is 25 cm⁻¹, moving the atoms mostly along a, with 61% of its kinetic energy on Sr, 20% on Mg and 19% on O (11% on O1). Under 40 cm⁻¹ the fit can be off by tens of cm⁻¹, and can hide a weak instability.", "At 600 K its phonons are strongly damped. Heat then also shifts their frequencies, which is left out, and can change the value by a third or more.", "A separate calculation of its harmonic spectrum, by frozen waves, found no imaginary mode at its own wavevectors.", "The remaining notes are on the crystal's structure and ground state.", "Started from a learned potential's guess instead, DFT relaxes the crystal into another form, with space group Pnma and 13.22 Å³ per atom, which is 17 meV per atom lower, and which the energy above the hull doesn't count."]}, "run_times": {"this_property": ["Drawing of randomly displaced supercells: 2 s on 4 vCPUs (Intel Xeon).", "r²SCAN single point, 48 runs: from 15 s (64 atoms, 2 k-points) to 49 s (64 atoms, 4 k-points) on 4 vCPUs (AMD EPYC), summing to 22 min.", "r²SCAN single point, 42 runs: from 8 s (80 atoms, 3 k-points) to 22 s (80 atoms, 2×2×2 k-mesh) on 16 vCPUs (AMD EPYC), summing to 9.7 min.", "r²SCAN DFPT permittivity and Born charges with their ground state (16 atoms, 48 k-points, further k-points of its own for the field's response): 22 s on 16 vCPUs (AMD EPYC).", "phono3py and FourPhonon, phonon Boltzmann transport with three-phonon scattering and randomly sampled four-phonon processes, after a fit of force constants to given forces (16 atoms, 455 three-phonon q-points): 4.7 min on 16 vCPUs (AMD EPYC).", "Together these used 5.4 vCPU-hours."]}}